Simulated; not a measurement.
{"formula": "BaGa2SiO6", "space_group": "C2/c", "property": "relaxed structure and formation energy", "method": {"name": "r²SCAN", "program": "dft", "known_error": "On oxides and halides in our tests, it missed measured formation enthalpies by 0.07 eV per atom and volumes by 1% on average. Its competing phases and elements may have used one too. Put on one zero, their energies agreed within 0.13 meV per atom in nine of ten, but about one magnetic run in fifty ended in another state."}, "notes": ["A learned potential took the relaxation's first steps, and DFT finished it. No distortion of lower symmetry was looked for, except any that an order of spins or orbitals brings, so the crystal may be unstable against one.", "The hull is built from a list of measured and predicted phases of these elements, in the same method. Most of those were relaxed by a learned potential and then loosely by DFT, which in a few left the potential's cell as it was.", "A label such as O1 counts that element's sites, in the structure's order.", "The formation energy is relative to bcc Ba, α-Ga, diamond Si and O₂ molecules.", "Our list of phases has no other structure of this formula, so none was compared.", "The gap in r²SCAN is typically 20 to 30% too narrow, by our tests."], "structure": {"cell": {"a": 11.17, "b": 9.507, "c": 6.529, "beta": 122.03}, "sites": [["Ba", "4e", 0, 0.1897, 0.25], ["Ga", "8f", 0.2061, 0.44, 0.1369], ["Si", "4e", 0, 0.8074, 0.25], ["O", "8f", 0.0979, 0.2829, 0.9912], ["O", "8f", 0.1001, 0.0936, 0.6992], ["O", "8f", 0.1808, 0.4384, 0.3984]], "relaxed_in": "r²SCAN", "before_relaxation": {"source": "a calculated one from the Alexandria database", "space_group": "C2/c", "cell": {"a": 11.344, "b": 9.669, "c": 6.592, "beta": 121.94}, "sites": [["Ba", "4e", 0, 0.1902, 0.25], ["Ga", "8f", 0.2078, 0.4392, 0.1363], ["Si", "4e", 0, 0.8045, 0.25], ["O", "8f", 0.0964, 0.2851, 0.9916], ["O", "8f", 0.0996, 0.0969, 0.6993], ["O", "8f", 0.1837, 0.4378, 0.4005]]}}, "values": {"formation_energy_eV_per_atom": -2.602, "energy_above_hull_meV_per_atom": 75, "cohesive_energy_eV_per_atom": 5.55, "band_gap_eV": 3.58, "gap_is_direct": false, "least_direct_gap_eV": 3.69, "density_g_per_cm3": 4.53, "volume_Å3_per_atom": 14.7, "magnetic_order": "none", "dimensions_of_bonding": 3, "is_polar": false, "nearest_neighbours_Å": {"Si–O": 1.61, "Ga–O": 1.84, "Ba–O": 2.61}, "neighbours": {"Ba": "10 O at 2.61 to 3.28 Å and 2 Si at 3.26 Å", "Ga": "4 O (2 at 1.84, 1 at 1.86 and 1 at 1.87 Å) [GaO₄, with angles of 95 to 138°]", "Si": "4 O (2 at 1.61 and 2 at 1.62 Å) [SiO₄ tetrahedron, angles 107 to 115°]", "O1": "1 Si at 1.61 Å, 1 Ga at 1.84 Å (Si–O–Ga 149°) and 1 Ba at 2.61 Å", "O2": "1 Si at 1.62 Å, 1 Ga at 1.86 Å (Si–O–Ga 134°) and 2 Ba at 2.68 and 3.00 Å", "O3": "2 Ga at 1.84 and 1.87 Å (138° apart) and 2 Ba at 2.92 and 3.28 Å"}, "shortest_distances_of_other_pairs_Å": {"Ga–Si": 3.22, "Ga–Ga": 3.46, "Ba–Ga": 3.65}, "lowest_mixture_of_other_formulas": [{"formula": "BaGa2Si2O8", "space_group": "P2_1/c", "share_of_atoms": 0.52, "formation_energy_eV_per_atom": -2.789, "structure_is_by_analogy": true}, {"formula": "BaGa4O7", "space_group": "P6_3/m", "share_of_atoms": 0.24, "formation_energy_eV_per_atom": -2.316, "structure_is_by_analogy": true}, {"formula": "Ba2Ga2SiO7", "space_group": "P2_1", "share_of_atoms": 0.24, "formation_energy_eV_per_atom": -2.796, "structure_is_by_analogy": true}], "energy_above_that_mixture_meV_per_atom": 75}, "notes_on_the_results": {"notes": ["Through its 10 O, Ba shares edges with 4 Ba, 6 Ga and 3 Si, and corners with 2 Ga. Through its 4 O, Ga shares edges with 3 Ba, and corners with 1 Ba, 2 Ga (Ga–O–Ga 138°) and 2 Si. Through its 4 O, Si shares edges with 3 Ba, and corners with 4 Ga.", "The BaGa₂Si₂O₈ in the mixture lies 10 meV per atom below a measured form, which is in space group C2/c (COD 2106371).", "No moments survive from a start with parallel spins.", "The band gap is indirect, from the zone-boundary point k = (0, 1, 0) to Γ. The least direct gap lies at Γ. Here k is in the reciprocal axes of the conventional cell."]}, "run_times": {"relaxation_and_ground_state": ["The learned potential PET-MAD, first guess at the structure, which DFT may not use (20 atoms): 14 s on 4 vCPUs (Intel Xeon).", "r²SCAN single point (20 atoms, 32 k-points, spin-polarised): 18 s on 4 vCPUs (AMD EPYC).", "r²SCAN single point (20 atoms, 150 k-points): 11 s on 16 vCPUs (AMD EPYC).", "r²SCAN relaxation (20 atoms, 32 k-points, 4 steps): 7 s on 16 vCPUs (AMD EPYC).", "r²SCAN single point with band energies (20 atoms, 32 k-points, bands at 85 k-points): 13 s on 16 vCPUs (AMD EPYC).", "r²SCAN single point with band energies (20 atoms, 32 k-points, bands at 10 k-points): 10 s on 4 vCPUs (AMD EPYC).", "Together these used 11 vCPU-minutes."]}}